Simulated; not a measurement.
{"formula": "C19H17BrO2", "space_group": "P2_1", "property": "refractive index and optical absorption", "method": {"name": "r²SCAN+rVV10 by independent particles, moved to HSE06's gap, without excitons, local fields, phonons or spin–orbit coupling", "program": "dft", "known_error": "In our tests on three crystals of molecules or rare-gas atoms the refractive index was 6 to 9% too high, partly because their relaxed cells are denser than the measured ones."}, "notes": ["Local fields, which are strong in a molecule or a molecular ion, would lower the index most along its bonds, and can halve the birefringence, though they hardly changed a carbonate's.", "The onsets rest on HSE06's gap, which is too narrow in such crystals, and leave out excitons, which lower a real edge and so take back much of that error, or reverse it. In our two tests, that gap lay 0.3 and 0.4 eV above the measured edge of absorption.", "Coordinates of k are in the reciprocal axes of the conventional cell.", "The remaining notes are on the crystal's structure and ground state.", "In a crystal of molecules, the gap in r²SCAN+rVV10 was typically 35 to 45% narrower than by G₀W₀ in our tests."], "values": {"refractive_index_at_long_wavelengths": 1.79, "electronic_permittivity": 3.2, "refractive_index_at_589_nm": 1.85, "refractive_index_at_589_nm_by_polarisation": {"at 13° from a": 1.79, "at 19° from c": 1.86, "along b": 1.89}, "birefringence_at_long_wavelengths": 0.071, "birefringence_at_589_nm": 0.102, "abbe_number": 18, "onset_of_direct_absorption_at_1_per_μm_eV": 4.18, "onset_above_band_gap_eV": 0.04, "onset_of_direct_absorption_at_10_per_μm_eV": 4.19, "direct_absorption_at_589_nm_per_μm": 0, "efficiency_of_an_ideal_solar_cell_0.5_μm_thick_by_direct_absorption_percent": 0.0}, "structure": {"cell": {"a": 5.626, "b": 8.278, "c": 16.476, "beta": 95.88}, "sites": [["C", "2a", 0.0385, 0, 0.1446], ["C", "2a", 0.0302, 0.9722, 0.4345], ["C", "2a", 0.06, 0.3622, 0.2403], ["C", "2a", 0.0268, 0.7373, 0.7135], ["C", "2a", 0.0827, 0.0724, 0.0715], ["C", "2a", 0.0507, 0.0119, 0.7642], ["C", "2a", 0.0959, 0.0826, 0.2917], ["C", "2a", 0.0814, 0.5594, 0.9974], ["C", "2a", 0.1199, 0.9732, 0.3528], ["C", "2a", 0.1932, 0.3659, 0.5659], ["C", "2a", 0.2129, 0.0176, 0.22], ["C", "2a", 0.1734, 0.4142, 0.8513], ["C", "2a", 0.2501, 0.8337, 0.325], ["C", "2a", 0.2326, 0.7649, 0.674], ["C", "2a", 0.2531, 0.0384, 0.7242], ["C", "2a", 0.3086, 0.3783, 0.4867], ["C", "2a", 0.289, 0.4714, 0.992], ["C", "2a", 0.3378, 0.3981, 0.9196], ["C", "2a", 0.3446, 0.9144, 0.6796], ["H", "2a", 0.0098, 0.595, 0.5468], ["H", "2a", 0.0236, 0.608, 0.2015], ["H", "2a", 0.0461, 0.6162, 0.0541], ["H", "2a", 0.1452, 0.2407, 0.5781], ["H", "2a", 0.1693, 0.9246, 0.4795], ["H", "2a", 0.1796, 0.3525, 0.4341], ["H", "2a", 0.2463, 0.1401, 0.0678], ["H", "2a", 0.2189, 0.3439, 0.2095], ["H", "2a", 0.2127, 0.3605, 0.7942], ["H", "2a", 0.3211, 0.4018, 0.6172], ["H", "2a", 0.3655, 0.0914, 0.2061], ["H", "2a", 0.3071, 0.6682, 0.6402], ["H", "2a", 0.3763, 0.5001, 0.478], ["H", "2a", 0.3445, 0.1537, 0.7277], ["H", "2a", 0.4568, 0.2931, 0.4865], ["H", "2a", 0.5043, 0.9362, 0.6499], ["H", "2a", 0.5014, 0.3306, 0.9163], ["O", "2a", 0.306, 0.8619, 0.2468], ["O", "2a", 0.3077, 0.7101, 0.3604], ["Br", "2a", 0.4857, 0.9523, 0.9142]], "relaxed_in": "r²SCAN+rVV10", "starting_structure": "a measured one from the Crystallography Open Database"}, "ground_state": {"method": "r²SCAN+rVV10", "program": "dft", "energy_above_hull_meV_per_atom": 176, "magnetic_order": "none"}, "notes_on_the_results": {"notes": ["Every transition is moved up by 0.75 eV, which makes the least direct gap 4.18 eV, as in HSE06. The band gap in HSE06 is 4.14 eV, and without phonons nothing is absorbed between the two.", "The transition across r²SCAN+rVV10's least direct gap, at the zone-boundary point k = (0, 0, 0.5), is allowed: its Kane energy 2|p|²/m is 1.44 eV, as a mean over polarisations. Another strong transition lies only 0.07 eV higher, and isn't counted.", "The polarisations' onsets lie close together: their spread, from where one reaches 1 per μm to where all do, is 0.03 eV.", "Up to 11 eV, the mean ε₂, smoothed by 0.1 eV, has peaks of 5.5 at 4.3 eV, 3.6 at 5.9 eV, 1.2 at 7.4 eV and 1.9 at 9.5 eV.", "The remaining notes are on the crystal's structure and ground state.", "Its volume ends 8% smaller than in the measured structure from which it began. The calculation leaves out thermal and zero-point expansion."]}, "run_times": {"this_property": ["HSE06 single point with band energies (78 atoms, 8 k-points, bands at 4 k-points): 31 s on 32 vCPUs (Intel Xeon).", "r²SCAN+rVV10 single point with independent-particle optics (78 atoms, 30 k-points, 298 bands, k·p interpolation between the k-points): 78 s on 16 vCPUs (AMD EPYC).", "r²SCAN+rVV10 single point with independent-particle optics (78 atoms, 30 k-points, 1 k-point for the optics, 109 empty bands): 45 s on 16 vCPUs (AMD EPYC).", "Together these used 49 vCPU-minutes."]}}